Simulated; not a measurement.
{"property": "core-level binding energies and their shifts (XPS)", "surface": "bare C54-TiSi₂(001)", "species": "HfCp(NMe2)3 ((cyclopentadienyl)tris(dimethylamido)hafnium), after a reaction on the surface. It is split into C6H18HfN3 (bonded to the surface's Si and Ti) and C5H5 (bonded to the surface's Ti). Within the adsorbate 5 Hf–C bonds opened. Within the slab 4 Si–Si and 2 Si–Ti bonds opened and 1 Si–Si bond formed.", "structure_from": "r²SCAN+rVV10 in our DFT code relaxed it, after a search with a learned potential. That search was for the whole adsorbate and met this product on the way, so other products may lie lower, and the barrier to it wasn't calculated. In that functional it lies at -2.41 eV from the clean slab and the free adsorbate.", "series": ["Core levels of the products of the adsorption of compounds of Hf on bare C54-TiSi₂(001), changing the ligands", "Core levels of the products of the adsorption of the compounds MCp(NMe2)3 on bare C54-TiSi₂(001), changing the central atom M", "Core levels of the products of the adsorption of HfCp(NMe2)3 on bare silicides and aluminides, changing the compound"], "slab": "The slab was cut from the bulk crystal, with 4 atomic layers. The lowest 2 are held at the bulk's places. Here its cell has 32 Ti, 64 Si, Hf, 11 C, 23 H and 3 N in all, on 1.57 nm², which makes 0.64 of the added species per nm². This four-layer slab takes a slight (2×1) distortion, which is calculated and not a measured one. The clean face is metastable, as a rearranged form of a slab of 96 atoms lies about 1.1 eV lower in r²SCAN+rVV10.", "definition": "A binding energy is the energy that takes one electron out of that atom's core shell, with the other electrons relaxed and the nuclei held, as in the main line of an X-ray photoelectron spectrum (XPS). It counts from the Fermi level. For a shift from a gas, the clean face's work function is added. A shift is this line less the other, so that a positive one is a higher binding energy. Its initial-state part is the change in the depth of the shell's Kohn–Sham level without a hole, and its final-state part is the rest, which is negative where the hole is better screened. Satellites, multiplets and vibrations are left out.", "method": "Plane-wave PAW DFT in VASP 6.6.1, in r²SCAN, RPBE and PBEsol, all on that one structure, with a cutoff of 450 eV, real-space projectors, Gaussian smearing of 0.15 eV, a Γ-centred 3×3 mesh, and the Coulomb kernel cut off across the vacuum. The PAW files are Ti_sv, Si_GW, Hf_sv_GW, C, H and N_GW. Each energy is the difference of two self-consistent total energies, with and without the hole (ΔSCF). The hole is spherical and has no spin, and the rest of the core is frozen. The runs have no spin. The electron goes to the Fermi level. Our own classical correction, for a charge and its mirror image with the calculated dipole, takes out the repulsion of the hole's periodic images. Charges are Bader's, from critic2, and count the hole's own. They're only a rough guide to a shift, since a hole makes its atom's basin swell, and the border between two atoms of one element moves easily. So a species' gain of Bader electrons overstates what the hole draws from the slab, most of all where its atom is bonded to the surface. A bond here is a distance within about 0.4 Å of the sum of two covalent radii.", "scale": "The calculation gives only differences, so each functional is made to match one measured line of each element, which no shift depends on: Hf 4f7/2 at 14.2 eV from the Fermi level in hafnium (as given by the X-Ray Data Booklet); N 1s at 405.52 eV in NH3 gas (as given by Jana and Herbert, 2023); C 1s at 290.84 eV in CH4 gas (as given by Wang and Chong, 2025); Ti 2p3/2 at 453.8 eV from the Fermi level in titanium (as given by the X-Ray Data Booklet); Si 2p3/2 at 107.1 eV in SiH4 gas (our estimate from the 107.3 eV that Ozaki et al., 2016 give for Si 2p, which we take for the doublet's centre).", "known_errors": "Our lab check was on faces of metals, clean and with atoms or small molecules. r²SCAN missed 19 measured shifts of the substrate's own top atoms by 0.07 eV on average, or 20% of their mean size (RPBE by 0.06 eV and PBEsol by 0.06 eV), and by 0.1 at most, and had the right sign in 15 of the 15 of 0.2 eV or more. It missed 34 binding energies by 0.20 eV on average, or 0.05% (RPBE by 0.26 eV and PBEsol by 0.27 eV), and by 0.7 at most. In a change of those from one species or surface to another it missed by 0.29 eV, or 23% of the changes' mean size. That met our own marks. It had no case like this one, with such a species on this sort of substrate, so these values' errors may be larger. A transition metal's own line in a compound is less sure: r²SCAN missed 6 measured shifts of Ti, Cr, Fe and Co between gases by 0.45 eV on average, or 18% (HSE06 by 0.30 eV). The scale of Hf and Ti is set in a metallic crystal, and carries over to other materials less well. On such scales r²SCAN's binding energies of gases were off from measurements by -0.1 to +0.1 eV for Sn, -1.2 to -0.3 eV for Ti, -1.1 to -0.3 eV for Cr, +0.3 to +0.4 eV for Fe and +0.2 to +0.9 eV for Co (at most 0.3%), and no other element was tested. A distance between such a line and another element's has that error too, and shifts between like compounds should be surer. On the molecules by which we chose the PAW files, r²SCAN's shifts differed on average from those of all-electron PySCF, whose whole core relaxes, by 0.04 eV for Hf (2%; 3 molecules; 0.25 eV in the final-state part alone), 0.04 eV for N (1%; 8 molecules; 0.02 eV in the final-state part alone), 0.05 eV for C (1%; 10 molecules; 0.03 eV in the final-state part alone), 0.09 eV for Ti (3%; 3 molecules; 0.10 eV in the final-state part alone) and 0.18 eV for Si (7%; 6 molecules; 0.11 eV in the final-state part alone). In tests on Al, Cu or Ru, a line moved by 0.02 eV on average and 0.07 at most with the holes twice as far apart, at the same coverage (6 holes, in PBEsol); by 0.01 eV on average and 0.02 at most with a finer k-mesh (6 holes, in PBEsol); by 0.04 eV on average and 0.14 at most with a cutoff of 600 eV and exact projectors (6 holes, in r²SCAN). At the top of a tall species the holes' distance moved one by 0.11 eV. No thicker slab of a metal was tested. No shift of a surface species from a free molecule was checked against measurements, and such a one also has the error of the face's vacuum level. The lines are for this coverage, and include the field of the species in the other cells. In three PBEsol tests outside metals, a quarter of the coverage moved a line by 0.14 to 0.37 eV, or 14 to 27% of the species' change to the vacuum level. A line also depends on its structure: bonds 0.02 Å shorter moved one molecule's Hf 4f by 0.22 eV.", "substrate": {"about": "Its own lines are of a hole in a supercell of 108 atoms of the bulk crystal, at the slab's calculated lattice. The scales' crystals have lattices of their own, so even a pure metal's line can differ a little from the one that sets its scale.", "binding_energy_eV": {"Ti 2p3/2": {"r²SCAN": 453.35, "RPBE": 453.39, "PBEsol": 453.36}, "Si 2p3/2": {"r²SCAN": 98.97, "RPBE": 99.08, "PBEsol": 99.16}}, "clean_face's_work_function_eV": {"r²SCAN": 3.76, "RPBE": 3.66, "PBEsol": 3.84}, "work_function_with_the_species_in_r²SCAN_eV": 3.22}, "lines": [{"line": "Hf 4f7/2", "atom": "Hf1", "which_is": "Hf in C6H18HfN3, bonded to 3 N, and to 2 Si of the surface", "atoms_like_it_with_itself": 1, "bond_lengths_ang": {"N": [2.06, 2.22, 2.24], "surface Si": [2.61, 2.77]}, "height_over_the_clean_face's_outermost_heavy_atom_ang": 2.3, "binding_energy_eV": {"r²SCAN": 14.85, "RPBE": 14.78, "PBEsol": 14.67}, "shifts": [{"from": "free HfCp(NMe2)3's Hf bonded to 3 N and 5 C", "eV": {"r²SCAN": -1.83, "RPBE": -1.8, "PBEsol": -1.66}, "initial-state_part_in_r²SCAN_eV": 0.99, "final-state_part_in_r²SCAN_eV": -2.82}], "in_r²SCAN": {"bader_charge_without_and_with_the_hole_e": [1.98, 1.54], "species'_gain_of_bader_electrons_with_the_hole": 1.27, "correction_for_the_hole's_images_already_included_eV": 0.0}}, {"line": "N 1s", "atom": "N2", "which_is": "N in C6H18HfN3, bonded to 2 C and Hf, and to Ti of the surface", "atoms_like_it_with_itself": 2, "bond_lengths_ang": {"C": [1.47, 1.48], "Hf": [2.22], "surface Ti": [2.21]}, "height_over_the_clean_face's_outermost_heavy_atom_ang": 2.3, "binding_energy_eV": {"r²SCAN": 398.38, "RPBE": 398.39, "PBEsol": 398.53}, "shifts": [{"from": "free HfCp(NMe2)3's N bonded to 2 C and Hf (the mean of 3 such atoms, at 402.88 eV in r²SCAN, which lie from 402.71 to 402.98)", "eV": {"r²SCAN": -0.73, "RPBE": -0.77, "PBEsol": -0.7}, "initial-state_part_in_r²SCAN_eV": 1.28, "final-state_part_in_r²SCAN_eV": -2.01}], "in_r²SCAN": {"bader_charge_without_and_with_the_hole_e": [-1.3, -1.22], "species'_gain_of_bader_electrons_with_the_hole": 0.63, "range_of_the_like_atoms'_initial-state_shifts_from_this_one_eV": [0.0, 0.1], "correction_for_the_hole's_images_already_included_eV": -0.01}}, {"line": "C 1s", "atom": "C3", "which_is": "C in C5H5, bonded to H and 2 C, and to Ti of the surface", "atoms_like_it_with_itself": 5, "bond_lengths_ang": {"H": [1.08], "C": [1.41, 1.42], "surface Ti": [2.39]}, "height_over_the_clean_face's_outermost_heavy_atom_ang": 2.6, "binding_energy_eV": {"r²SCAN": 284.48, "RPBE": 284.44, "PBEsol": 284.52}, "shifts": [{"from": "free HfCp(NMe2)3's C bonded to H, 2 C and Hf", "eV": {"r²SCAN": -1.69, "RPBE": -1.74, "PBEsol": -1.62}, "initial-state_part_in_r²SCAN_eV": 0.61, "final-state_part_in_r²SCAN_eV": -2.3}], "in_r²SCAN": {"bader_charge_without_and_with_the_hole_e": [-0.18, -1.31], "species'_gain_of_bader_electrons_with_the_hole": 0.74, "range_of_the_like_atoms'_initial-state_shifts_from_this_one_eV": [-0.07, 0.1], "correction_for_the_hole's_images_already_included_eV": 0.0}}, {"line": "N 1s", "atom": "N4", "which_is": "N in C6H18HfN3, bonded to 2 C and Hf", "atoms_like_it_with_itself": 1, "bond_lengths_ang": {"C": [1.44, 1.45], "Hf": [2.06]}, "height_over_the_clean_face's_outermost_heavy_atom_ang": 4.3, "doubt": "With a hole in every cell the work function is under 2 eV, so the species probably draws too many electrons. In one such test, putting the holes twice as far apart cut those by 30%, and the line by 0.11 eV. The hole draws much of an electron from the slab, although it lies over 4 Å above the surface. That state may be weak in a spectrum, whose main line would then lie higher.", "binding_energy_eV": {"r²SCAN": 398.15, "RPBE": 398.14, "PBEsol": 398.27}, "shifts": [{"from": "free HfCp(NMe2)3's N bonded to 2 C and Hf (the mean of 3 such atoms, at 402.88 eV in r²SCAN, which lie from 402.71 to 402.98)", "eV": {"r²SCAN": -0.97, "RPBE": -1.03, "PBEsol": -0.96}, "initial-state_part_in_r²SCAN_eV": 0.74, "final-state_part_in_r²SCAN_eV": -1.71}], "in_r²SCAN": {"bader_charge_without_and_with_the_hole_e": [-1.27, -1.19], "species'_gain_of_bader_electrons_with_the_hole": 0.81, "correction_for_the_hole's_images_already_included_eV": -0.07}}, {"line": "C 1s", "atom": "C5", "which_is": "C in C6H18HfN3, bonded to 3 H and N", "atoms_like_it_with_itself": 5, "bond_lengths_ang": {"H": [1.09, 1.1, 1.1], "N": [1.47]}, "height_over_the_clean_face's_outermost_heavy_atom_ang": 2.9, "binding_energy_eV": {"r²SCAN": 285.57, "RPBE": 285.51, "PBEsol": 285.47}, "shifts": [{"from": "free HfCp(NMe2)3's C bonded to 3 H and N", "eV": {"r²SCAN": -1.42, "RPBE": -1.49, "PBEsol": -1.42}, "initial-state_part_in_r²SCAN_eV": 0.64, "final-state_part_in_r²SCAN_eV": -2.06}], "in_r²SCAN": {"bader_charge_without_and_with_the_hole_e": [0.31, -0.83], "species'_gain_of_bader_electrons_with_the_hole": 0.57, "range_of_the_like_atoms'_initial-state_shifts_from_this_one_eV": [-0.1, 0.17], "correction_for_the_hole's_images_already_included_eV": -0.02}}, {"line": "C 1s", "atom": "C6", "which_is": "C in C6H18HfN3, bonded to 3 H and N", "atoms_like_it_with_itself": 1, "bond_lengths_ang": {"H": [1.1, 1.1, 1.11], "N": [1.45]}, "height_over_the_clean_face's_outermost_heavy_atom_ang": 4.9, "doubt": "With a hole in every cell the work function is under 2 eV, so the species probably draws too many electrons. In one such test, putting the holes twice as far apart cut those by 30%, and the line by 0.11 eV. The hole draws much of an electron from the slab, although it lies over 4 Å above the surface. That state may be weak in a spectrum, whose main line would then lie higher.", "binding_energy_eV": {"r²SCAN": 286.38, "RPBE": 286.29, "PBEsol": 286.24}, "shifts": [{"from": "free HfCp(NMe2)3's C bonded to 3 H and N", "eV": {"r²SCAN": -0.62, "RPBE": -0.72, "PBEsol": -0.64}, "initial-state_part_in_r²SCAN_eV": 1.19, "final-state_part_in_r²SCAN_eV": -1.81}], "in_r²SCAN": {"bader_charge_without_and_with_the_hole_e": [0.35, -0.77], "species'_gain_of_bader_electrons_with_the_hole": 0.84, "correction_for_the_hole's_images_already_included_eV": -0.08}}, {"line": "Ti 2p3/2", "atom": "Ti7", "which_is": "surface Ti bonded to 7 Si, and to 5 C of the species", "atoms_like_it_with_itself": 1, "bond_lengths_ang": {"Si": "2.58 to 3.09", "species C": [2.36, 2.39, 2.39, 2.44, 2.46]}, "height_over_the_clean_face's_outermost_heavy_atom_ang": 0.5, "binding_energy_eV": {"r²SCAN": 454.18, "RPBE": 454.18, "PBEsol": 454.16}, "shifts": [{"from": "the substrate's own line", "eV": {"r²SCAN": 0.82, "RPBE": 0.79, "PBEsol": 0.8}, "initial-state_part_in_r²SCAN_eV": 1.22, "final-state_part_in_r²SCAN_eV": -0.4}], "in_r²SCAN": {"bader_charge_without_and_with_the_hole_e": [1.38, 0.98], "correction_for_the_hole's_images_already_included_eV": 0.0}}, {"line": "Si 2p3/2", "atom": "Si8", "which_is": "surface Si bonded to Si and 4 Ti, and to Hf of the species", "atoms_like_it_with_itself": 2, "bond_lengths_ang": {"Si": [2.53], "Ti": [2.56, 2.75, 2.86, 3.08], "species Hf": [2.61]}, "height_over_the_clean_face's_outermost_heavy_atom_ang": 0.0, "binding_energy_eV": {"r²SCAN": 98.72, "RPBE": 98.86, "PBEsol": 98.98}, "shifts": [{"from": "the substrate's own line", "eV": {"r²SCAN": -0.26, "RPBE": -0.22, "PBEsol": -0.18}, "initial-state_part_in_r²SCAN_eV": -0.18, "final-state_part_in_r²SCAN_eV": -0.08}], "in_r²SCAN": {"bader_charge_without_and_with_the_hole_e": [-0.87, -1.25], "correction_for_the_hole's_images_already_included_eV": 0.0}}, {"line": "Ti 2p3/2", "atom": "Ti9", "which_is": "surface Ti bonded to 7 Si, and to N of the species", "atoms_like_it_with_itself": 1, "bond_lengths_ang": {"Si": "2.61 to 2.86", "species N": [2.16]}, "height_over_the_clean_face's_outermost_heavy_atom_ang": 0.2, "binding_energy_eV": {"r²SCAN": 454.06, "RPBE": 454.03, "PBEsol": 454.0}, "shifts": [{"from": "the substrate's own line", "eV": {"r²SCAN": 0.71, "RPBE": 0.64, "PBEsol": 0.64}, "initial-state_part_in_r²SCAN_eV": 1.03, "final-state_part_in_r²SCAN_eV": -0.32}], "in_r²SCAN": {"bader_charge_without_and_with_the_hole_e": [1.36, 0.96], "correction_for_the_hole's_images_already_included_eV": 0.0}}, {"line": "Ti 2p3/2", "atom": "Ti10", "which_is": "surface Ti bonded to 8 Si, and to N of the species", "atoms_like_it_with_itself": 1, "bond_lengths_ang": {"Si": "2.56 to 2.84", "species N": [2.21]}, "height_over_the_clean_face's_outermost_heavy_atom_ang": 0.1, "binding_energy_eV": {"r²SCAN": 453.96, "RPBE": 453.95, "PBEsol": 453.92}, "shifts": [{"from": "the substrate's own line", "eV": {"r²SCAN": 0.61, "RPBE": 0.55, "PBEsol": 0.56}, "initial-state_part_in_r²SCAN_eV": 0.89, "final-state_part_in_r²SCAN_eV": -0.28}], "in_r²SCAN": {"bader_charge_without_and_with_the_hole_e": [1.37, 0.97], "correction_for_the_hole's_images_already_included_eV": 0.0}}], "agreement_of_the_functionals": {"shifts_whose_sign_they_agree_on": 10, "shifts_whose_sign_they_disagree_on": 0, "their_mean_span": "0.08 eV, or 9% of the shifts' mean size"}, "clean_face's_top_atoms'_binding_energies_in_r²SCAN_eV": ["Si bonded to 2 Si and 4 Ti, 0.1 Å deep: 99.04", "Ti bonded to 8 Si, 0.1 Å deep: 453.74", "Ti bonded to 10 Si, 2.2 Å deep: 453.35", "Ti bonded to 10 Si, 2.1 Å deep: 453.68", "Si bonded to 2 Si and 5 Ti, 2.2 Å deep: 99.11"], "structure": {"about": "In Å, with z along the outward normal. The atoms with lines are numbered, and the rest of the species and the slab's nearest atoms follow.", "cell_ang": [[12.547, 0.0, 0.0], [-1.763, 12.492, 0.0], [0.0, 0.0, 23.0]], "atoms": ["Hf1 0.00 0.00 0.00", "N2 0.11 -2.22 0.01", "C3 -3.33 1.13 0.28", "N4 -0.56 0.12 1.98", "C5 1.36 -2.75 0.58", "C6 0.70 -0.14 2.64", "Ti7 -4.32 0.56 -1.82", "Si8 -1.28 0.29 -2.25", "Ti9 0.77 2.28 -2.11", "Ti10 -0.31 -2.28 -2.15", "C -3.66 -0.24 0.30", "C -5.07 -0.35 0.26", "C -5.61 0.96 0.21", "C -4.52 1.88 0.25", "H -2.98 -1.06 0.41", "H -5.64 -1.27 0.35", "H -6.65 1.23 0.27", "H -4.60 2.95 0.28", "H -2.34 1.57 0.34", "C -0.97 -2.88 0.76", "H 1.35 -2.67 1.67", "H 1.48 -3.82 0.33", "H 2.23 -2.22 0.19", "H -0.97 -2.57 1.81", "H -1.95 -2.65 0.33", "H -0.85 -3.97 0.71", "C -1.59 0.34 2.97", "H -2.55 0.56 2.51", "H -1.71 -0.54 3.62", "H -1.33 1.19 3.63", "H 0.67 -1.05 3.27", "H 1.53 -0.30 1.92", "H 1.02 0.69 3.28", "C 0.19 2.98 0.70", "N 1.04 1.98 0.01", "C 2.37 2.06 0.62", "H 0.61 3.98 0.61", "H -0.82 3.01 0.27", "H 0.09 2.73 1.77", "H 3.01 1.26 0.25", "H 2.30 1.98 1.71", "H 2.86 3.02 0.38", "Si -0.89 -0.99 -4.39", "Ti -1.72 1.59 -4.41", "Si 0.35 -4.74 -2.35", "Si -5.69 -1.54 -2.41", "Si -1.34 3.71 -2.68", "Si 1.00 1.03 -4.40", "Si -6.65 1.59 -2.44", "Si -4.85 3.57 -2.28", "Si 1.56 -0.29 -2.28", "Si 0.09 -3.59 -4.47", "Si 3.38 1.68 -2.47", "Si 2.46 -2.83 -2.46", "Si 2.19 4.62 -2.33", "Si -3.10 -1.89 -2.32", "Si 0.18 3.58 -4.51", "Si -2.22 -4.33 -2.37", "Si -3.50 -0.49 -4.38", "Si -4.40 2.10 -4.29", "Si -0.50 5.71 -1.67", "Ti 2.79 3.16 -4.44", "Ti -6.20 0.01 -4.44", "Ti 1.88 -1.53 -4.50", "Ti -2.64 -3.08 -4.53", "Ti 1.50 7.15 -2.33"]}, "run_times": ["the ground state of a slab in VASP, in PBEsol and then RPBE and then r²SCAN (134 atoms): 4,459 s on 16 vCPUs (AMD EPYC).", "a core hole of a slab in VASP, in PBEsol and then RPBE and then r²SCAN, 10 runs (134 atoms): 3,426 to 13,206 s each on 16 vCPUs (AMD EPYC, Intel Xeon)."]}